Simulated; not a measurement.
{"formula": "C30H24Mo4N6Ni2O14", "space_group": "P-1", "property": "band gap", "method": {"name": "HSE06, without phonons or spin–orbit coupling", "program": "dft", "known_error": "In our tests on 44 magnetic insulators of 3d metals, HSE06 missed the measured gap, mostly an edge of absorption, by 0.7 eV on average, and was usually too wide."}, "notes": ["Excitations within a partly filled d shell can absorb light far below this gap.", "Coordinates of k are in the reciprocal axes of the conventional cell.", "The remaining notes are on the crystal's structure and ground state.", "r²SCAN+rVV10 can choose the wrong magnetic order, or give one to a crystal that really has none."], "caution": "The crystal's structure or ground state is in some doubt; see the notes after the results.", "structure": {"cell": {"a": 7.085, "b": 10.976, "c": 11.191, "alpha": 98.16, "beta": 90.25, "gamma": 105.71}, "sites": [["N", "2i", 0.0023, 0.276, 0.297], ["N", "2i", 0.1848, 0.1874, 0.0081], ["N", "2i", 0.2219, 0.1634, 0.5477], ["H", "2i", 0.0421, 0.7291, 0.9713], ["H", "2i", 0.0408, 0.2566, 0.6423], ["H", "2i", 0.0764, 0.5919, 0.3699], ["H", "2i", 0.1871, 0.6125, 0.6751], ["H", "2i", 0.1639, 0.4911, 0.028], ["H", "2i", 0.212, 0.1772, 0.2711], ["H", "2i", 0.3041, 0.4529, 0.7142], ["H", "2i", 0.2948, 0.7277, 0.4803], ["H", "2i", 0.3407, 0.6661, 0.0182], ["H", "2i", 0.4321, 0.1232, 0.9921], ["H", "2i", 0.4269, 0.0825, 0.4655], ["H", "2i", 0.4911, 0.3671, 0.3152], ["Ni", "1a", 0, 0, 0], ["Ni", "1b", 0, 0, 0.5], ["Mo", "2i", 0.2537, 0.9086, 0.7259], ["Mo", "2i", 0.2568, 0.8967, 0.2243], ["C", "2i", 0.0334, 0.6101, 0.6754], ["C", "2i", 0.1147, 0.29, 0.0183], ["C", "2i", 0.114, 0.5025, 0.3507], ["C", "2i", 0.1901, 0.2655, 0.6163], ["C", "2i", 0.1888, 0.2712, 0.2938], ["C", "2i", 0.232, 0.4132, 0.0167], ["C", "2i", 0.3096, 0.4991, 0.3486], ["C", "2i", 0.3383, 0.3755, 0.6551], ["C", "2i", 0.3451, 0.3798, 0.3185], ["C", "2i", 0.3784, 0.2072, 0.9971], ["C", "2i", 0.4058, 0.1682, 0.5177], ["C", "2i", 0.4343, 0.435, 0.0024], ["C", "2i", 0.4384, 0.7246, 0.4498], ["C", "2i", 0.4704, 0.6166, 0.3803], ["C", "2i", 0.4944, 0.6728, 0.0065], ["O", "2i", 0.1181, 0.9558, 0.8457], ["O", "2i", 0.1359, 0.9641, 0.3415], ["O", "2i", 0.173, 0.9074, 0.5754], ["O", "2i", 0.1645, 0.7326, 0.2055], ["O", "2i", 0.2122, 0.9499, 0.089], ["O", "2i", 0.3872, 0.8022, 0.7471], ["O", "2i", 0.4748, 0.0616, 0.7403]], "relaxed_in": "r²SCAN+rVV10", "starting_structure": "a measured one from the Crystallography Open Database"}, "values": {"band_gap_eV": 3.42, "gap_type": "direct", "valence_top_at": "zone-boundary point k = (0, 0.5, 0)", "conduction_bottom_at": "zone-boundary point k = (0, 0.5, 0)", "least_direct_gap_eV": 3.42}, "ground_state": {"method": "r²SCAN+rVV10", "program": "dft", "energy_above_hull_meV_per_atom": 188, "band_gap_eV": 1.96, "magnetic_order": "ferromagnetic", "kind_of_order_is_decided_in_this_method": false}, "notes_on_the_results": {"notes": ["Both edges belong to the majority spin.", "The remaining notes are on the crystal's structure and ground state.", "The magnetic order is undecided, since the lowest states are too close to rank with confidence."]}, "run_times": {"this_property": ["HSE06 single point with band energies (80 atoms, 12 k-points, bands at 6 k-points, spin-polarised): 2.0 min on 32 vCPUs (AMD EPYC)."]}}